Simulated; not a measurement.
{"series": "a molecule that takes the H off one passivated site (at H168, a dangling bond on Si, backed by three N) in a stack of Si₃N₄ on the polar faces of GaN, by the molecule", "what_changes": "the molecule", "about": "These values are gathered from the members' own records, and the series may have further members that aren't given here. A pair of members is compared in the methods that have both. The methods disagree on it if two put it in opposite orders, each by more than any stated margin, and it's otherwise too close to tell if one is within that margin. Signs are counted likewise. A percentage is null where the mean size is within the margin. Agreement between methods doesn't show that they're right.", "quantities": [{"quantity": "the barrier from the start, in eV", "methods_and_checks": [{"for": ["HF"], "about": "Plane-wave PAW DFT, with waves that fade out about a cutoff of 510 eV and end at 561, the one k-point (¼, ¼, ¼) and 0.01 eV of Gaussian smearing. A learned potential proposed each route, and r²SCAN and HSE06 each relaxed its ends and its elastic band, unless a member's note says otherwise. The other hybrids are single points on HSE06's path, and the other functionals on r²SCAN's. Each member has its own lowest route, so the partner atoms can differ, as well as what the series changes. A route has a start and an end. Each is this route's own local minimum, with the reactants or the products side by side, and their lowest form can lie well under it. A site alone was relaxed once from the clean stack's structure, with no search for lower forms. Against 10 measured activation energies of H₂'s reaction with dangling bonds and of the H's loss, with zero-point terms, HSE06 was 0.35 eV off on average (16% of their size). That missed our marks, but beat predicting no change between like cases. The others' mean misses were: HISS 0.36 eV (17%), r²SCAN 0.39 eV (18%). At the Si and Ge of a channel, its barriers counted from H₂ in the gas were on average 0.33 eV too low (21%), and its energies to free an H atom 0.48 eV too high (18%). Some of the measured barriers count from H₂ dissolved in the oxide, which could move that first error by 0.1 eV (6%) either way. Those are all in Si, SiGe, SiC or SiO₂, and no other material's, passivant's or step's energy was checked."}, {"for": ["H₂", "H₂O", "NH₃"], "about": "Plane-wave PAW DFT, with waves that fade out about a cutoff of 510 eV and end at 561, the one k-point (¼, ¼, ¼) and 0.01 eV of Gaussian smearing. A learned potential proposed each route, and r²SCAN and HSE06 each relaxed its ends and its elastic band, unless a member's note says otherwise. The other hybrids are single points on HSE06's path, and the other functionals on r²SCAN's. Each member has its own lowest route, so the partner atoms can differ, as well as what the series changes. A route has a start and an end. Each is this route's own local minimum, with the reactants or the products side by side, and their lowest form can lie well under it. Against 10 measured activation energies of H₂'s reaction with dangling bonds and of the H's loss, with zero-point terms, HSE06 was 0.35 eV off on average (16% of their size). That missed our marks, but beat predicting no change between like cases. The others' mean misses were: HISS 0.36 eV (17%), r²SCAN 0.39 eV (18%). At the Si and Ge of a channel, its barriers counted from H₂ in the gas were on average 0.33 eV too low (21%), and its energies to free an H atom 0.48 eV too high (18%). Some of the measured barriers count from H₂ dissolved in the oxide, which could move that first error by 0.1 eV (6%) either way. Those are all in Si, SiGe, SiC or SiO₂, and no other material's, passivant's or step's energy was checked."}], "members": [{"member": "HF", "HSE06": 2.04, "HISS": 2.15, "r²SCAN": 1.96, "r²SCAN+rVV10": 1.96, "RPBE": 1.88}, {"member": "H₂", "HSE06": 1.82, "HISS": 2.03, "r²SCAN": 1.76, "r²SCAN+rVV10": 1.74, "RPBE": 1.64}, {"member": "H₂O", "HSE06": 1.88, "HISS": 2.04, "r²SCAN": 1.83, "r²SCAN+rVV10": 1.82, "RPBE": 1.74}, {"member": "NH₃", "HSE06": 2.12, "HISS": 2.29, "r²SCAN": 2.03, "r²SCAN+rVV10": 2.01, "RPBE": 1.86}], "agreement": {"margin": 0.05, "all methods": {"on_each_member's_sign": {"agree": 4, "disagree": 0}, "on_each_pair's_order": {"agree": 4, "disagree": 0, "too_close_to_tell": 2}}, "HISS against HSE06": {"on_each_member's_sign": {"agree": 4, "disagree": 0}, "on_each_pair's_order": {"agree": 5, "disagree": 0, "too_close_to_tell": 1}, "mean_difference": 0.162, "mean_absolute_difference_as_percent_of_the_mean_size": 8.3, "mean_absolute_difference_in_changes_between_members_as_percent_of_their_mean_size": 29.2}, "r²SCAN against HSE06": {"on_each_member's_sign": {"agree": 4, "disagree": 0}, "on_each_pair's_order": {"agree": 6, "disagree": 0}, "mean_difference": -0.07, "mean_absolute_difference_as_percent_of_the_mean_size": 3.6, "mean_absolute_difference_in_changes_between_members_as_percent_of_their_mean_size": 13.2}, "r²SCAN+rVV10 against HSE06": {"on_each_member's_sign": {"agree": 4, "disagree": 0}, "on_each_pair's_order": {"agree": 5, "disagree": 0, "too_close_to_tell": 1}, "mean_difference": -0.0825, "mean_absolute_difference_as_percent_of_the_mean_size": 4.2, "mean_absolute_difference_in_changes_between_members_as_percent_of_their_mean_size": 14.2}, "RPBE against HSE06": {"on_each_member's_sign": {"agree": 4, "disagree": 0}, "on_each_pair's_order": {"agree": 5, "disagree": 0, "too_close_to_tell": 1}, "mean_difference": -0.185, "mean_absolute_difference_as_percent_of_the_mean_size": 9.4, "mean_absolute_difference_in_changes_between_members_as_percent_of_their_mean_size": 35.8}}}, {"quantity": "the reverse barrier, in eV", "methods_and_checks": [{"for": ["HF"], "about": "Plane-wave PAW DFT, with waves that fade out about a cutoff of 510 eV and end at 561, the one k-point (¼, ¼, ¼) and 0.01 eV of Gaussian smearing. A learned potential proposed each route, and r²SCAN and HSE06 each relaxed its ends and its elastic band, unless a member's note says otherwise. The other hybrids are single points on HSE06's path, and the other functionals on r²SCAN's. Each member has its own lowest route, so the partner atoms can differ, as well as what the series changes. A route has a start and an end. Each is this route's own local minimum, with the reactants or the products side by side, and their lowest form can lie well under it. A site alone was relaxed once from the clean stack's structure, with no search for lower forms. Against 10 measured activation energies of H₂'s reaction with dangling bonds and of the H's loss, with zero-point terms, HSE06 was 0.35 eV off on average (16% of their size). That missed our marks, but beat predicting no change between like cases. The others' mean misses were: HISS 0.36 eV (17%), r²SCAN 0.39 eV (18%). At the Si and Ge of a channel, its barriers counted from H₂ in the gas were on average 0.33 eV too low (21%), and its energies to free an H atom 0.48 eV too high (18%). Some of the measured barriers count from H₂ dissolved in the oxide, which could move that first error by 0.1 eV (6%) either way. Those are all in Si, SiGe, SiC or SiO₂, and no other material's, passivant's or step's energy was checked."}, {"for": ["H₂", "H₂O", "NH₃"], "about": "Plane-wave PAW DFT, with waves that fade out about a cutoff of 510 eV and end at 561, the one k-point (¼, ¼, ¼) and 0.01 eV of Gaussian smearing. A learned potential proposed each route, and r²SCAN and HSE06 each relaxed its ends and its elastic band, unless a member's note says otherwise. The other hybrids are single points on HSE06's path, and the other functionals on r²SCAN's. Each member has its own lowest route, so the partner atoms can differ, as well as what the series changes. A route has a start and an end. Each is this route's own local minimum, with the reactants or the products side by side, and their lowest form can lie well under it. Against 10 measured activation energies of H₂'s reaction with dangling bonds and of the H's loss, with zero-point terms, HSE06 was 0.35 eV off on average (16% of their size). That missed our marks, but beat predicting no change between like cases. The others' mean misses were: HISS 0.36 eV (17%), r²SCAN 0.39 eV (18%). At the Si and Ge of a channel, its barriers counted from H₂ in the gas were on average 0.33 eV too low (21%), and its energies to free an H atom 0.48 eV too high (18%). Some of the measured barriers count from H₂ dissolved in the oxide, which could move that first error by 0.1 eV (6%) either way. Those are all in Si, SiGe, SiC or SiO₂, and no other material's, passivant's or step's energy was checked."}], "members": [{"member": "HF", "HSE06": 1.8, "HISS": 2.01, "r²SCAN": 1.78, "r²SCAN+rVV10": 1.77, "RPBE": 1.52}, {"member": "H₂", "HSE06": 2.49, "HISS": 2.7, "r²SCAN": 2.47, "r²SCAN+rVV10": 2.47, "RPBE": 2.36}, {"member": "H₂O", "HSE06": 1.5, "HISS": 1.68, "r²SCAN": 1.51, "r²SCAN+rVV10": 1.49, "RPBE": 1.38}, {"member": "NH₃", "HSE06": 1.24, "HISS": 1.32, "r²SCAN": 1.19, "r²SCAN+rVV10": 1.18, "RPBE": 1.15}], "agreement": {"margin": 0.05, "all methods": {"on_each_member's_sign": {"agree": 4, "disagree": 0}, "on_each_pair's_order": {"agree": 6, "disagree": 0}}, "HISS against HSE06": {"on_each_member's_sign": {"agree": 4, "disagree": 0}, "on_each_pair's_order": {"agree": 6, "disagree": 0}, "mean_difference": 0.17, "mean_absolute_difference_as_percent_of_the_mean_size": 9.7, "mean_absolute_difference_in_changes_between_members_as_percent_of_their_mean_size": 10.4}, "r²SCAN against HSE06": {"on_each_member's_sign": {"agree": 4, "disagree": 0}, "on_each_pair's_order": {"agree": 6, "disagree": 0}, "mean_difference": -0.02, "mean_absolute_difference_as_percent_of_the_mean_size": 1.4, "mean_absolute_difference_in_changes_between_members_as_percent_of_their_mean_size": 4.4}, "r²SCAN+rVV10 against HSE06": {"on_each_member's_sign": {"agree": 4, "disagree": 0}, "on_each_pair's_order": {"agree": 6, "disagree": 0}, "mean_difference": -0.03, "mean_absolute_difference_as_percent_of_the_mean_size": 1.7, "mean_absolute_difference_in_changes_between_members_as_percent_of_their_mean_size": 4.0}, "RPBE against HSE06": {"on_each_member's_sign": {"agree": 4, "disagree": 0}, "on_each_pair's_order": {"agree": 6, "disagree": 0}, "mean_difference": -0.155, "mean_absolute_difference_as_percent_of_the_mean_size": 8.8, "mean_absolute_difference_in_changes_between_members_as_percent_of_their_mean_size": 14.3}}}, {"quantity": "the reaction energy, in eV", "methods_and_checks": [{"for": ["HF"], "about": "Plane-wave PAW DFT, with waves that fade out about a cutoff of 510 eV and end at 561, the one k-point (¼, ¼, ¼) and 0.01 eV of Gaussian smearing. A learned potential proposed each route, and r²SCAN and HSE06 each relaxed its ends and its elastic band, unless a member's note says otherwise. The other hybrids are single points on HSE06's path, and the other functionals on r²SCAN's. Each member has its own lowest route, so the partner atoms can differ, as well as what the series changes. A route has a start and an end. Each is this route's own local minimum, with the reactants or the products side by side, and their lowest form can lie well under it. A site alone was relaxed once from the clean stack's structure, with no search for lower forms. Against 10 measured activation energies of H₂'s reaction with dangling bonds and of the H's loss, with zero-point terms, HSE06 was 0.35 eV off on average (16% of their size). That missed our marks, but beat predicting no change between like cases. The others' mean misses were: HISS 0.36 eV (17%), r²SCAN 0.39 eV (18%). At the Si and Ge of a channel, its barriers counted from H₂ in the gas were on average 0.33 eV too low (21%), and its energies to free an H atom 0.48 eV too high (18%). Some of the measured barriers count from H₂ dissolved in the oxide, which could move that first error by 0.1 eV (6%) either way. Those are all in Si, SiGe, SiC or SiO₂, and no other material's, passivant's or step's energy was checked."}, {"for": ["H₂", "H₂O", "NH₃"], "about": "Plane-wave PAW DFT, with waves that fade out about a cutoff of 510 eV and end at 561, the one k-point (¼, ¼, ¼) and 0.01 eV of Gaussian smearing. A learned potential proposed each route, and r²SCAN and HSE06 each relaxed its ends and its elastic band, unless a member's note says otherwise. The other hybrids are single points on HSE06's path, and the other functionals on r²SCAN's. Each member has its own lowest route, so the partner atoms can differ, as well as what the series changes. A route has a start and an end. Each is this route's own local minimum, with the reactants or the products side by side, and their lowest form can lie well under it. Against 10 measured activation energies of H₂'s reaction with dangling bonds and of the H's loss, with zero-point terms, HSE06 was 0.35 eV off on average (16% of their size). That missed our marks, but beat predicting no change between like cases. The others' mean misses were: HISS 0.36 eV (17%), r²SCAN 0.39 eV (18%). At the Si and Ge of a channel, its barriers counted from H₂ in the gas were on average 0.33 eV too low (21%), and its energies to free an H atom 0.48 eV too high (18%). Some of the measured barriers count from H₂ dissolved in the oxide, which could move that first error by 0.1 eV (6%) either way. Those are all in Si, SiGe, SiC or SiO₂, and no other material's, passivant's or step's energy was checked."}], "members": [{"member": "HF", "HSE06": 0.24, "HISS": 0.15, "r²SCAN": 0.18, "r²SCAN+rVV10": 0.19, "RPBE": 0.37}, {"member": "H₂", "HSE06": -0.68, "HISS": -0.67, "r²SCAN": -0.71, "r²SCAN+rVV10": -0.72, "RPBE": -0.72}, {"member": "H₂O", "HSE06": 0.37, "HISS": 0.36, "r²SCAN": 0.32, "r²SCAN+rVV10": 0.33, "RPBE": 0.36}, {"member": "NH₃", "HSE06": 0.88, "HISS": 0.97, "r²SCAN": 0.84, "r²SCAN+rVV10": 0.83, "RPBE": 0.71}], "agreement": {"margin": 0.05, "all methods": {"on_each_member's_sign": {"agree": 4, "disagree": 0}, "on_each_pair's_order": {"agree": 5, "disagree": 0, "too_close_to_tell": 1}}, "HISS against HSE06": {"on_each_member's_sign": {"agree": 4, "disagree": 0}, "on_each_pair's_order": {"agree": 6, "disagree": 0}, "mean_difference": 0.0, "mean_absolute_difference_as_percent_of_the_mean_size": 9.2, "mean_absolute_difference_in_changes_between_members_as_percent_of_their_mean_size": 11.6}, "r²SCAN against HSE06": {"on_each_member's_sign": {"agree": 4, "disagree": 0}, "on_each_pair's_order": {"agree": 6, "disagree": 0}, "mean_difference": -0.045, "mean_absolute_difference_as_percent_of_the_mean_size": 8.3, "mean_absolute_difference_in_changes_between_members_as_percent_of_their_mean_size": 2.1}, "r²SCAN+rVV10 against HSE06": {"on_each_member's_sign": {"agree": 4, "disagree": 0}, "on_each_pair's_order": {"agree": 6, "disagree": 0}, "mean_difference": -0.045, "mean_absolute_difference_as_percent_of_the_mean_size": 8.3, "mean_absolute_difference_in_changes_between_members_as_percent_of_their_mean_size": 0.8}, "RPBE against HSE06": {"on_each_member's_sign": {"agree": 4, "disagree": 0}, "on_each_pair's_order": {"agree": 5, "disagree": 0, "too_close_to_tell": 1}, "mean_difference": -0.0225, "mean_absolute_difference_as_percent_of_the_mean_size": 16.1, "mean_absolute_difference_in_changes_between_members_as_percent_of_their_mean_size": 19.3}}}, {"quantity": "the top's height over the separated reactants, with the site neutral, any molecule in the gas and any carrier at the band edge of GaN, in eV", "methods_and_checks": [{"for": ["HF"], "about": "Plane-wave PAW DFT, with waves that fade out about a cutoff of 510 eV and end at 561, the one k-point (¼, ¼, ¼) and 0.01 eV of Gaussian smearing. A learned potential proposed each route, and r²SCAN and HSE06 each relaxed its ends and its elastic band, unless a member's note says otherwise. The other hybrids are single points on HSE06's path, and the other functionals on r²SCAN's. Each member has its own lowest route, so the partner atoms can differ, as well as what the series changes. A route has a start and an end. Each is this route's own local minimum, with the reactants or the products side by side, and their lowest form can lie well under it. A site alone was relaxed once from the clean stack's structure, with no search for lower forms. Against 10 measured activation energies of H₂'s reaction with dangling bonds and of the H's loss, with zero-point terms, HSE06 was 0.35 eV off on average (16% of their size). That missed our marks, but beat predicting no change between like cases. The others' mean misses were: HISS 0.36 eV (17%), r²SCAN 0.39 eV (18%). At the Si and Ge of a channel, its barriers counted from H₂ in the gas were on average 0.33 eV too low (21%), and its energies to free an H atom 0.48 eV too high (18%). Some of the measured barriers count from H₂ dissolved in the oxide, which could move that first error by 0.1 eV (6%) either way. Those are all in Si, SiGe, SiC or SiO₂, and no other material's, passivant's or step's energy was checked."}, {"for": ["H₂", "H₂O", "NH₃"], "about": "Plane-wave PAW DFT, with waves that fade out about a cutoff of 510 eV and end at 561, the one k-point (¼, ¼, ¼) and 0.01 eV of Gaussian smearing. A learned potential proposed each route, and r²SCAN and HSE06 each relaxed its ends and its elastic band, unless a member's note says otherwise. The other hybrids are single points on HSE06's path, and the other functionals on r²SCAN's. Each member has its own lowest route, so the partner atoms can differ, as well as what the series changes. A route has a start and an end. Each is this route's own local minimum, with the reactants or the products side by side, and their lowest form can lie well under it. Against 10 measured activation energies of H₂'s reaction with dangling bonds and of the H's loss, with zero-point terms, HSE06 was 0.35 eV off on average (16% of their size). That missed our marks, but beat predicting no change between like cases. The others' mean misses were: HISS 0.36 eV (17%), r²SCAN 0.39 eV (18%). At the Si and Ge of a channel, its barriers counted from H₂ in the gas were on average 0.33 eV too low (21%), and its energies to free an H atom 0.48 eV too high (18%). Some of the measured barriers count from H₂ dissolved in the oxide, which could move that first error by 0.1 eV (6%) either way. Those are all in Si, SiGe, SiC or SiO₂, and no other material's, passivant's or step's energy was checked."}], "members": [{"member": "HF", "HSE06": 1.72, "HISS": 1.77, "r²SCAN": 1.41, "r²SCAN+rVV10": 1.22, "RPBE": 1.95}, {"member": "H₂", "HSE06": 2.7, "HISS": 2.84, "r²SCAN": 2.6, "r²SCAN+rVV10": 2.47, "RPBE": 2.87}, {"member": "H₂O", "HSE06": 1.93, "HISS": 1.97, "r²SCAN": 1.65, "r²SCAN+rVV10": 1.38, "RPBE": 2.4}, {"member": "NH₃", "HSE06": 2.53, "HISS": 2.6, "r²SCAN": 2.22, "r²SCAN+rVV10": 1.89, "RPBE": 2.97}], "agreement": {"margin": 0.05, "all methods": {"on_each_member's_sign": {"agree": 4, "disagree": 0}, "on_each_pair's_order": {"agree": 5, "disagree": 1}}, "HISS against HSE06": {"on_each_member's_sign": {"agree": 4, "disagree": 0}, "on_each_pair's_order": {"agree": 6, "disagree": 0}, "mean_difference": 0.075, "mean_absolute_difference_as_percent_of_the_mean_size": 3.4, "mean_absolute_difference_in_changes_between_members_as_percent_of_their_mean_size": 9.0}, "r²SCAN against HSE06": {"on_each_member's_sign": {"agree": 4, "disagree": 0}, "on_each_pair's_order": {"agree": 6, "disagree": 0}, "mean_difference": -0.25, "mean_absolute_difference_as_percent_of_the_mean_size": 11.3, "mean_absolute_difference_in_changes_between_members_as_percent_of_their_mean_size": 18.6}, "r²SCAN+rVV10 against HSE06": {"on_each_member's_sign": {"agree": 4, "disagree": 0}, "on_each_pair's_order": {"agree": 6, "disagree": 0}, "mean_difference": -0.48, "mean_absolute_difference_as_percent_of_the_mean_size": 21.6, "mean_absolute_difference_in_changes_between_members_as_percent_of_their_mean_size": 36.2}, "RPBE against HSE06": {"on_each_member's_sign": {"agree": 4, "disagree": 0}, "on_each_pair's_order": {"agree": 5, "disagree": 1}, "mean_difference": 0.328, "mean_absolute_difference_as_percent_of_the_mean_size": 14.8, "mean_absolute_difference_in_changes_between_members_as_percent_of_their_mean_size": 31.4}}}]}